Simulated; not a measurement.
{"formula": "Cu6Zn3Sn3Se4S8", "space_group": "Cm", "property": "point defect", "of": {"defect": "Sn vacancy", "site": ["Sn", "2a", 0.3323, 0, 0.1702]}, "method": {"name": "HSE06 supercell at one k-point, with the atoms held where r²SCAN left them after a search in PBEsol, and corrected for its size", "program": "VASP 6.6.1, with our DFT code for the band gap and the permittivities, and pydefect 0.10.1 for the correction"}, "notes": ["Charges from +2 to −4 were calculated, in a supercell of 96 atoms whose images lie 11.0 Å apart. There, at one mean-value k-point, away from Γ, VASP relaxed 43 defect structures with PBEsol, and then, with r²SCAN, the best at each charge that the defect held. A relaxation stops, often at its first step in the second functional, once it is predicted to gain under 4 meV more in the first or 8 meV in the second, and that gain is counted. One that runs out of steps may have up to 50 meV left. The size correction (after Kumagai and Oba) uses a static permittivity of 10.9 to 12.0 by axis, from our DFT code's perturbation theory with r²SCAN. That functional gives this crystal a direct gap of only 0.19 eV, so the permittivity is a rough one, from a coarse k-mesh that avoids the points of high symmetry. Of three sites it is on the one that is lowest at a charge of −4, by 0.02 and 0.11 eV in PBEsol. Its other charges were started only there, and on another site its levels may differ.", "VASP then ran HSE06 on six of the defect's structures and on the perfect cell, with the atoms held. Those are the states that were stable in r²SCAN or might become so, and the hybrid hasn't tested any other charge. The valence-band top is the perfect cell's highest level, moved by r²SCAN's step from its k-point to the true top, and the gap of 0.9 eV is HSE06's by our DFT code. These values leave out spin–orbit coupling, which hardly changes the ground state's gap.", "The remaining notes are on the crystal's structure and ground state.", "r²SCAN puts Cu's and Ag's filled d levels too high, so such a compound's gap is typically 0.6 to 1.1 eV too narrow, and can close."], "caution": "Some of these results are doubtful; see the notes after them.", "structure": {"cell": {"a": 7.799, "b": 7.742, "c": 17.033, "beta": 103.3}, "sites": [["Cu", "4b", 0, 0.2345, 0], ["Cu", "4b", 0.1628, 0.2498, 0.3289], ["Cu", "4b", 0.3354, 0.2361, 0.6698], ["Zn", "2a", 0.1785, 0, 0.8422], ["Zn", "2a", 0.507, 0, 0.5133], ["Zn", "2a", 0.8412, 0, 0.1723], ["Sn", "2a", 0.0023, 0, 0.5086], ["Sn", "2a", 0.3323, 0, 0.1702], ["Sn", "2a", 0.6662, 0, 0.8401], ["Se", "2a", 0.2189, 0, 0.4168], ["Se", "2a", 0.5495, 0, 0.0791], ["Se", "2a", 0.695, 0, 0.4161], ["Se", "2a", 0.8852, 0, 0.7499], ["S", "2a", 0.0335, 0, 0.084], ["S", "2a", 0.3686, 0, 0.7529], ["S", "4b", 0.0493, 0.2551, 0.5973], ["S", "4b", 0.2141, 0.2437, 0.9275], ["S", "4b", 0.3772, 0.2565, 0.2578]], "relaxed_in": "r²SCAN", "starting_structure": "a calculated one from the Materials Project"}, "values": {"host_band_gap_eV": 0.93, "further_charges_may_be_stable": true}, "ground_state": {"method": "r²SCAN", "program": "our DFT code", "energy_above_hull_meV_per_atom": 18, "magnetic_order": "none"}, "notes_on_the_results": {"notes": ["A carrier that is widely spread in r²SCAN isn't shown to be localised in the hybrid. In so small a cell its exchange with itself and the size correction then make its level too deep, so that isn't settled. In our tests such acceptors came out 0.15 to 0.35 eV deeper than measured.", "A charge of +2 isn't counted, since its last carriers are probably the band's own, which only so small a cell holds near the defect.", "As the Fermi level rises through the gap, the defect's charge seems to go from +2 to 0, then −1, then −2. (+2/0) isn't settled, and came out 0.05 eV above the valence-band top and 0.87 eV below the conduction-band bottom. It takes more than one electron at once, but there the charge +1 lies 0.09 eV higher, so near that a negative U isn't shown. (0/−1) isn't settled, and came out 0.83 eV above the valence-band top and 0.10 eV below the conduction-band bottom. (−1/−2) isn't settled, and came out 0.90 eV above the valence-band top and 0.03 eV below the conduction-band bottom.", "Counting from the valence-band top, the study from r²SCAN's energies, in the same gap, has (+2/0) at 0.14 eV; (0/−2) unsettled at 0.39 eV. Not all of that study's levels are settled.", "At a charge of −2, with two unpaired electrons and 42% of the atoms' spin on one Se and two S, its 3 nearest S (at first 2.46 Å away) move about 0.1 Å inwards, and its nearest Se (at first 2.55 Å away) moves about 0.25 Å inwards. At a charge of −1, with one unpaired electron and 65% of the atoms' spin on two S and two Cu, its 3 nearest S (at first 2.46 Å away) move by up to 0.6 Å inwards, and its nearest Se (at first 2.55 Å away) moves about 0.65 Å inwards, and one S and one Se have formed a bond of 2.33 Å. At a charge of 0, one Se atom nearby moves 3.0 Å, into the empty site, and then has 3 S at 2.42 to 2.52 Å. At a charge of +2, one S atom nearby moves 2.6 Å, into the empty site, and then has 2 S at 2.21 Å and 1 Se at 2.43 Å.", "At a charge of −2 or above, the vacancy's holes can bond the anions around it in many ways. So further starting structures brought those anions together, or moved one towards the empty site. The most promising new structures, if any, were also relaxed in r²SCAN, and count where it finds them clearly lower. A still lower one isn't ruled out. That near the valence-band top, and at so high a charge, (+2/0) may not lie in the gap at all, given the error of the correction for the cell's size. That near the conduction-band bottom, and at so high a charge, (−1/−2) may not lie in the gap at all, given the error of the correction for the cell's size.", "Each charge's spin was chosen at a k-point that splits degenerate levels, and in PBEsol unless another came close there, so a higher one may be the true one. At a charge of 0 it has in effect become Se on Sn's site beside a vacancy of Se. At a charge of +2 it has in effect become S on Sn's site beside a vacancy of S. No barrier to that change was calculated, so a plain vacancy may persist, with other levels. Only the nearest neighbours are listed, so longer bonds may be left out.", "The remaining notes are on the crystal's structure and ground state.", "The ground state's band edges weren't searched for again with spin–orbit coupling, so its gap with that may be too wide."], "on_the_method": {"known_error": "This sort of defect wasn't checked systematically, but donors' levels deeper than 0.1 eV were 0.3 eV from measured ones on average, and anion vacancies' 0.5 eV."}}, "run_times": {"this_property": ["Our DFT code, r²SCAN single point (24 atoms, 24 k-points): 33 s on 4 vCPUs (AMD EPYC).", "Our DFT code, HSE06 single point with band energies, 2 runs (24 atoms, 48 k-points): 6.8 min (bands at 1 k-point) and 8.6 min (bands at 5 k-points) on 32 vCPUs (AMD EPYC).", "Our DFT code, HSE06 single point (24 atoms, 48 k-points): 6.0 min on 32 vCPUs (AMD EPYC).", "Our DFT code, r²SCAN single point with band energies (24 atoms, 48 k-points, bands at 4 k-points): 16 s on 16 vCPUs (AMD EPYC).", "Our DFT code, r²SCAN DFPT permittivity and Born charges with their ground state (24 atoms, 18 k-points): 13 min on 16 vCPUs (AMD EPYC).", "Our DFT code, r²SCAN DFPT Γ-point phonons with their ground state (24 atoms, 18 k-points): 2.9 h on 16 vCPUs (AMD EPYC).", "pydefect, finite-size charge corrections, 44 runs: 2 to 4 s each on 4 vCPUs, summing to 1.8 min.", "Its runs, timed or not, include those on the perfect crystal, and the semilocal search for the defect's structures."]}}